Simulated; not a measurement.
{"formula": "BaPdRuO6", "space_group": "P312", "property": "plasma frequency and Fermi velocity", "method": {"name": "r²SCAN", "program": "The DFT code and BoltzTraP2 26.3.1", "known_error": "In our tests on 28 metals, its plasma frequencies missed the measured ones by 13% in the median and were mostly too high, most of all in the magnets Fe and FeSn, at 1.7 and 2.6 times the measured."}, "notes": ["BoltzTraP2 interpolated the bands from 1161 irreducible k-points. The sums over the Fermi surface are at 300 K, without spin–orbit coupling, averaged over magnetic domains. The plasma frequency is Drude's, unscreened. All electrons are taken to have one mean free path λ, which isn't calculated. Correlations that make electrons heavier are left out.", "These are the figures of the magnetic order that is given, and can change much with that order.", "The remaining notes are on the crystal's structure and ground state.", "Without a U, r²SCAN can turn an insulating oxide or halide with moments into a metal.", "r²SCAN can give a metal moments that are too large, or that the real one lacks, and can choose the wrong order."], "caution": "The crystal's structure or ground state is in some doubt; see the notes after the results.", "structure": {"cell": {"a": 5.226, "c": 5.678}, "sites": [["Ba", "1a", 0, 0, 0], ["Pd", "1d", "1/3", "2/3", 0.5], ["Ru", "1f", "2/3", "1/3", 0.5], ["O", "6l", 0.3882, 0.0092, 0.6896]], "relaxed_in": "r²SCAN", "starting_structure": "a calculated one from the Alexandria database"}, "values": {"plasma_frequency_eV": 0.83, "rms_fermi_velocity_1e5_m_per_s": 1.16, "resistivity_times_mean_free_path_1e-16_ohm_m2": 88.0, "lowest_plasma_frequency_eV": 0.59, "highest_plasma_frequency_eV": 0.92, "resistivity_times_mean_free_path_along_best_axis_1e-16_ohm_m2": 73.3, "resistivity_times_mean_free_path_along_worst_axis_1e-16_ohm_m2": 147, "spin_polarisation_of_current_percent": 100}, "ground_state": {"method": "r²SCAN", "program": "dft", "energy_above_hull_meV_per_atom": 43, "magnetic_order": "ferromagnetic"}, "notes_on_the_results": {"notes": ["The plasma frequency is 0.92 eV in the ab plane and 0.59 along c, with a root mean square of 0.83.", "The resistivity times λ is 73.3 × 10⁻¹⁶ Ω m² in the ab plane and 147 along c, with a harmonic mean of 88.0.", "The mean plasma frequency is 0.83 eV for the majority spin and 0.00 eV for the minority spin, which add in squares. In these sums the two spins have 0.29 and 0.00 states per eV and atom. With one relaxation time, the current's spin polarisation is 100%, in favour of the majority spin.", "The remaining notes are on the crystal's structure and ground state.", "A distortion to a lower symmetry strains the crystal by up to 1.0% and shifts atoms by up to 0.03 Å, which is averaged out in the structure that is given.", "The ground state leaves out spin–orbit coupling, which is strong on Ru, and can change or remove the moments, and with them the order and any gap."]}, "run_times": {"this_property": ["r²SCAN single point with band energies, 6 runs (9 atoms, 672 k-points, spin-polarised): from 30 s (bands at 159 k-points) to 83 s (bands at 581 k-points) on 16 vCPUs (AMD EPYC), summing to 5.3 min.", "BoltzTraP2, band interpolation and Boltzmann transport, 3 runs (9 atoms, 4 bands): from 3 s (159 irreducible k-points) to 6 s (1,161 irreducible k-points) on 4 vCPUs (Intel Xeon), summing to 12 s.", "Together these used 85 vCPU-minutes."]}}